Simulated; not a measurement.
{"formula": "TbOsGa3", "space_group": "Pm-3m", "property": "surface energy and work function", "of": {"face": "(1 1 0)", "terminations": ["2 Ga, with Tb2Os2 at 0.37 Å beneath it as cut", "TbOsGa5, with 2 Ga at 1.89 Å beneath it as cut"]}, "method": {"name": "r²SCAN on a slab", "program": "our DFT code", "known_error": "In our r²SCAN tests, work functions were 0.2 eV too low on average and up to 0.7 (37 faces of 16 crystals), and five elements' mean surface energies within 21% of measurement; compounds' are untested."}, "notes": ["The surface stress is rough: in our test on one face of a metal, it went from 0.8 to 1.9 N/m with the mesh and the thickness.", "The cut breaks 13.8 Tb–Ga (2.95 to 3.20 Å), 10.4 Ga–Ga (2.67 to 3.22 Å), 10.4 Os–Ga (2.65 Å) and 6.9 Tb–Os (3.20 Å) bonds per nm², for the two new faces together.", "The slab's two sides differ, so its energy and stress are their means, and any pair of numbers is in the order of the terminations.", "The slab is bare and stoichiometric. A learned potential (PET-OMat) chose its cut and starting positions, from which r²SCAN relaxed it, with its middle held. A reconstruction may have been missed, and no other thickness was tried.", "The values leave out spin–orbit coupling.", "The remaining notes are on the crystal's structure and ground state.", "Tb is calculated as trivalent, with its 4f electrons held in the core, so their moment and levels are left out. Its PAW file is pslibrary's, regenerated with an added f projector that was set by agreement with VASP.", "The ground state's values with spin–orbit coupling are our DFT code's without it, plus the changes that VASP finds in r²SCAN, since our DFT code can't add it with our PAW files that hold 4f electrons in the core."], "values": {"mean_surface_energy_J_per_m2": 1.5, "work_function_eV": [4.29, 4.58], "mean_tensile_surface_stress_averaged_over_directions_N_per_m": 2.3, "outer_atoms_move_out_from_slab_middle_A": [{"Ga": 0.18}, {"Tb": -0.08, "Os": -0.17, "Ga": 0.16}]}, "structure": {"cell": {"a": 6.395}, "sites": [["Tb", "3c", 0, 0.5, 0.5], ["Os", "3d", 0.5, 0, 0], ["Ga", "1b", 0.5, 0.5, 0.5], ["Ga", "8g", 0.2089, 0.2089, 0.2089]], "relaxed_in": "r²SCAN", "starting_structure": "a measured one from the Crystallography Open Database", "slab": {"atoms": 45, "thickness_A": 13.6, "surface_cell": {"a": 6.4, "b": 9.04, "gamma": 90.0}}}, "ground_state": {"method": "r²SCAN", "program": "our DFT code", "energy_above_hull_meV_per_atom": 8, "magnetic_order_without_4f_moments": "none"}, "run_times": {"this_property": ["The learned potential PET-OMat, first guess at the structure, which DFT may not use (15 atoms): 11 s on 4 vCPUs (AMD EPYC).", "The learned potential PET-OMat, screening and relaxations of candidate slabs, 3 runs (at most 112 atoms): from 49 s (1 face) to 2.2 min (8 faces) on 16 vCPUs (Intel Xeon), summing to 4.0 min.", "Our DFT code, r²SCAN relaxation in a fixed cell, 4 runs (cell with vacuum): from 27 s (30 atoms, 36 k-points, 5 steps) to 8.5 min (90 atoms, 12 k-points, 8 steps) on 16 vCPUs, summing to 11 min.", "Our DFT code, r²SCAN single point, 6 runs: from 16 s (15 atoms, 891 k-points) to 3.3 min (90 atoms, 24 k-points, cell with vacuum) on 16 vCPUs, summing to 6.5 min.", "Our DFT code, r²SCAN single point, 2 runs (15 atoms): 54 s (648 k-points) and 2.0 min (810 k-points) on 4 vCPUs (Intel Xeon).", "Together these used 5.8 vCPU-hours.", "These runs were for 4 cuts of its faces together."]}}